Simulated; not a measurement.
{"formula": "Sr2AgO2F", "space_group": "R-3m", "property": "Seebeck coefficient against doping and temperature", "of": {"carriers": "electrons"}, "method": {"name": "Boltzmann equation at a constant relaxation time, on r²SCAN's bands with spin–orbit coupling", "program": "The DFT code and BoltzTraP2 26.3.1", "known_error": "In our only tests with gaps over 1 eV in r²SCAN, on three oxides and TiCoSb, whose gaps reach 2.2 eV, it fell short of all 14 measured coefficients, typically by a third. Our checks add no k-points between the lines that a note describes, so a value can occasionally be off by several times what they show, above all where many bands cross near an edge, as in a supercell."}, "notes": ["Each mass is that of one parabolic band with as many electrons and the same conductivity or Seebeck coefficient.", "The values without an axis are for grains of all orientations side by side.", "While one sign of carrier conducts, the coefficient depends on how the relaxation time changes with energy, and not on its length. The second set of values has scattering in proportion to the density of states, which in doped crystals missed measurements by more, nearly always falling short, and sometimes had the wrong sign.", "Doping only moves the Fermi level in the static crystal's bands, which is crude at 10²¹ per cm³. Phonon drag and polarons are left out, and whether the crystal can be so doped or so heated isn't calculated.", "The remaining notes are on the crystal's structure and ground state.", "r²SCAN puts Cu's and Ag's filled d levels too high, so such a compound's gap is typically 0.8 to 1.5 eV too narrow, and can close."], "caution": "Some of these results are doubtful; see the notes after them.", "structure": {"cell": {"a": 3.905, "c": 26.203}, "sites": [["Ag", "3a", 0, 0, 0], ["Sr", "6c", 0, 0, 0.2283], ["O", "6c", 0, 0, 0.0778], ["F", "3b", 0, 0, 0.5]], "relaxed_in": "r²SCAN", "starting_structure": "a guess, made by putting other elements into a structure that a learned potential had relaxed, and scaling its cell"}, "values": {"net_doping_per_cm3": [1e+18, 1e+19, 1e+20, 1e+21], "seebeck_coefficient_microvolt_per_K": {"300 K": [-468, -273, -107, -29], "600 K": [-561, -364, -180, -61], "900 K": [-620, -423, -233, -94]}, "seebeck_coefficient_with_scattering_by_density_of_states_microvolt_per_K": {"300 K": [-420, -227, null, -3], "600 K": [-507, -311, -129, -8], "900 K": [-558, -360, -171, -21]}, "seebeck_coefficient_by_axis_microvolt_per_K": {"a": {"300 K": [-465, -270, -103, -20], "600 K": [-554, -357, -171, -44], "900 K": [-607, -410, -219, -77]}, "c": {"300 K": [-471, -277, -111, -35], "600 K": [-568, -372, -187, -71], "900 K": [-631, -434, -244, -105]}}, "conductivity_over_relaxation_time_1e18_per_ohm_m_s": {"300 K": [0.035, 0.35, 3.4, 26], "600 K": [0.033, 0.33, 3.2, 25], "900 K": [0.031, 0.31, 3.0, 24]}, "conductivity_over_relaxation_time_by_axis_1e18_per_ohm_m_s": {"a": {"300 K": [0.027, 0.26, 2.5, 15], "600 K": [0.024, 0.24, 2.3, 15], "900 K": [0.021, 0.21, 2.0, 14]}, "c": {"300 K": [0.052, 0.52, 5.2, 48], "600 K": [0.052, 0.51, 5.1, 47], "900 K": [0.05, 0.5, 5.0, 44]}}, "fermi_level_above_the_conduction_band_bottom_eV": {"300 K": [-0.08, -0.01, 0.09, 0.37], "600 K": [-0.21, -0.09, 0.06, 0.35], "900 K": [-0.36, -0.18, 0.01, 0.33]}, "conductivity_mass_in_electron_masses": {"300 K": [0.8, 0.81, 0.84, 1.1], "600 K": [0.85, 0.85, 0.88, 1.1], "900 K": [0.91, 0.91, 0.94, 1.2]}, "seebeck_mass_in_electron_masses": {"300 K": [0.82, 0.82, 0.84, 0.97], "600 K": [0.85, 0.85, 0.86, 1.0], "900 K": [0.89, 0.89, 0.91, 1.1]}, "highest_power_factor_over_relaxation_time_1e10_W_per_m_K2_s": {"300 K": null, "600 K": 11, "900 K": 21}, "doping_at_that_power_factor_per_cm3": {"300 K": null, "600 K": 2e+20, "900 K": 1e+21}, "seebeck_coefficient_at_that_power_factor_microvolt_per_K": {"300 K": null, "600 K": -133, "900 K": -94}, "with_a_coefficient_of_at_least_100_microvolt_per_K": {"highest_power_factor_over_relaxation_time_1e10_W_per_m_K2_s": {"900 K": null}, "doping_at_that_power_factor_per_cm3": {"900 K": null}, "seebeck_coefficient_at_that_power_factor_microvolt_per_K": {"900 K": null}}, "gap_of_these_bands_eV": 2.91}, "ground_state": {"method": "r²SCAN", "program": "dft", "energy_above_hull_meV_per_atom": 84, "magnetic_order": "none"}, "notes_on_the_results": {"notes": ["The bands have a gap of 2.91 eV, against a gap of 2.97 eV without spin–orbit coupling.", "Within 0.3 eV of their bottom, the conduction bands have minima at Γ (one valley).", "The sums count the calculated bands' states within 1.2 eV of the band edges, with BoltzTraP2's limit on the Fermi function's argument (fd._FD_XMAX) set to 60. For the second set, our script finds the mean squared velocity at each energy in bins of 0.005 meV, on up to eight randomly shifted k-meshes.", "BoltzTraP2 interpolated the bands from 426 k-points that symmetry leaves distinct, and misses further points near the edges by about 1 meV. The crystal's lattice planes lie up to 8.7 Å apart, so each k-point near a band edge was put on a line of 12 across the zone, at right angles to those planes. As a check, the sums were repeated with lines of half as many, and with a Fourier series that is smoother from one line to the next, each time with other random shifts. That changes the given tables of Seebeck coefficients and conductivities by 5% or less, with a coefficient's size taken as at least 86 μV/K and at most 500. Any that it changes by over 5%, or doesn't give, is null, as is an axis's coefficient wherever its conductivity is. So is any mass or power factor that rests on one, or itself changes by over 10%, or whose best doping isn't settled.", "The highest power factor is sought among the dopings of 10¹⁷ to 10²¹ per cm³ that give the coefficient the carriers' own sign, and leave the Fermi level within 0.5 eV of the gap. At 900 K it is still rising at one of those limits. At 900 K its coefficient is under 100 μV/K in size, so the carriers' own conduction of heat would leave a poor thermoelectric."]}, "run_times": {"this_property": ["r²SCAN+SOC single point with band energies, 2 runs (6 atoms, 100 k-points): 4 s (bands at 49 k-points) and 8 s (bands at 115 k-points) on 16 vCPUs (AMD EPYC).", "r²SCAN+SOC single point with band energies (6 atoms, 100 k-points, bands at 12 k-points): 13 s on 4 vCPUs (Intel Xeon).", "r²SCAN+SOC single point with band energies, 2 runs (6 atoms, 100 k-points, bands at 148 k-points): 47 to 48 s each on 4 vCPUs (Intel Xeon).", "BoltzTraP2, band interpolation and Boltzmann transport, 3 runs (6 atoms, 6 bands): from 9 s (248 irreducible k-points) to 14 s (426 irreducible k-points) on 4 vCPUs (AMD EPYC), summing to 32 s.", "BoltzTraP2, band interpolation and search for valleys (6 atoms, 6 bands, 136 irreducible k-points): 2 s on 4 vCPUs (AMD EPYC).", "Together these used 13 vCPU-minutes."]}}